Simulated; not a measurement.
{"formula": "FrFe(SO4)2", "space_group": "P-3", "property": "magnetocrystalline anisotropy and orbital moments", "method": {"name": "r²SCAN with spin–orbit coupling, in the projected form, by second variation", "program": "dft", "known_error": "On insulators with first-row d³ or high-spin d⁵ ions in our tests, it missed the measured anisotropy by up to 0.35 meV per magnetic atom. On eight of those in the DFT code, second variation missed by up to 0.13 meV, which was half of that crystal's measured value, and gave the wrong sign for one with a tiny anisotropy. r²SCAN has no unique form for spins that can tilt. On 60 random magnets with small cells, in the DFT code but with older PAW data and coarser k-meshes, the spin–orbit part in its multicollinear form, which we trust less, differed from the projected form's by a median of 21%, and had the other sign for 6. In the projected form, second variation came within 10% of self-consistent runs for 56 of the 58 of those that had both."}, "notes": ["These values belong to the calculated collinear order, which may well not be the real one, and another order would have others.", "The anisotropy is for 0 K, and includes the dipolar energy. We haven't tested the orbital moments against measurements.", "An element's sites are numbered as they come in the structure.", "The remaining notes are on the crystal's structure and ground state.", "Nearly all the compounds of Fr from which the hull is built are copies of like elements' compounds, so a missing competing phase is likelier than usual.", "In our tests on oxides, the gap in r²SCAN with a U missed measured ones by 0.5 eV on average, and was about as often too wide as too narrow.", "r²SCAN+U can choose the wrong magnetic order, or give one to a crystal that really has none."], "structure": {"cell": {"a": 4.927, "c": 9.048}, "sites": [["Fr", "1a", 0, 0, 0], ["Fe", "1b", 0, 0, 0.5], ["S", "2d", "1/3", "2/3", 0.3149], ["O", "2d", "1/3", "2/3", 0.1542], ["O", "6g", 0.0765, 0.3612, 0.37]], "relaxed_in": "r²SCAN+U (U = 2.5 eV on Fe)", "starting_structure": "a guess, made by putting other elements into another crystal's structure, with its cell estimated from like compounds, by learned potentials and a fit to DFT's volumes"}, "values": {"anisotropy_constant_MJ_per_m3": 0.046, "anisotropy_energy_meV_per_magnetic_atom": 0.055, "easy_axis": "[1 0.02 0.02]", "hard_axis": "[−0.33 −0.52 1]", "direction_is_clear_of_the_known_error": false, "orbital_moments_μB": {"spins along [1 0.02 0.02]": {"Fe": 0.015}, "spins along [0.47 1 0.12]": {"Fe": 0.015}}}, "ground_state": {"method": "r²SCAN+U", "program": "dft", "energy_above_hull_meV_per_atom": 0, "magnetic_order": "antiferromagnetic"}, "notes_on_the_results": {"notes": ["In the calculated order, spins are opposed in 2/3 of the Fe–Fe pairs at 4.93 Å. The real crystal's pattern can be another.", "Spin–orbit coupling is added to the collinear state by second variation. In r²SCAN the spin moments within atomic spheres are Fe ±4.00, O2 ±0.07 μB. This calculation leaves out the U, so its moments and gap differ from the ground state's. Without spin–orbit coupling, and on a rough k-mesh, the gap is about 2.1 eV.", "The easiest direction comes out as [1 0.02 0.02]. Spins along [0.47 1 0.12] cost 0.055 meV per magnetic atom more, and along [−0.33 −0.52 1], the hardest, 0.073. The barrier between the first two is K = 0.046 MJ/m³. In our tests on insulators semilocal functionals have missed by as much as this K, so which direction is easiest is in some doubt. The order has less symmetry than the crystal, and this is for the domain whose spins are reversed by the shortest step along [110] and kept by that along a.", "In meV per magnetic atom, the energy along [0.47 1 0.12] less that along [1 0.02 0.02] is made of +0.007 from spin–orbit coupling in second variation and +0.048 from the dipolar fields between the atoms (without a sample's shape). Half the change in each element's spin–orbit energy is Fr +0.000, Fe +0.006, S +0.000, O +0.001. That splits what two elements cause together equally between them, and would add up to the first part if second order were exact.", "Orbital moments are means over a site's atoms, projected on orthogonalised (Löwdin) atomic orbitals, in second variation, and positive where parallel to the atom's spin.", "The dipolar part is summed over the spin density of the run without spin–orbit coupling. It leaves out each atom's field on itself, taking an atom to be all the points that lie nearest to it.", "In its projected form, r²SCAN sees the spin density only along the direction that is being tested, so a tilt of the spins away from that direction has no exchange field.", "The finest k-mesh has 320 points, with a smearing of 0.05 eV. The directions are compared by their free energies at that smearing. The PAW data and the cutoff, of 594 eV, are the defaults of the DFT code."]}, "run_times": {"this_property": ["r²SCAN single point (24 atoms, 40 k-points, spin-polarised): 50 s on 8 vCPUs (Intel Xeon).", "NumPy and SciPy, dipolar sum over the spin density: 13 s on 8 vCPUs (Intel Xeon).", "r²SCAN single point with force-theorem magnetic anisotropy, continued from the converged state, 2 runs (24 atoms, 40 k-points, spin-polarised): 80 s and 6.2 min (320-point k-mesh for the non-self-consistent bands) on 8 vCPUs (Intel Xeon).", "Together these used 69 vCPU-minutes."]}}